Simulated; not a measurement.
{"formula": "SrCu(OH)4·H2O", "space_group": "P2/c", "property": "lattice thermal conductivity", "of": {"temperature_K": 600}, "method": {"name": "the phonons' Boltzmann equation with three-phonon, four-phonon and isotope scattering but none by spins, and wave-like tunnelling between branches, on forces from r²SCAN", "program": "The DFT code, phono3py 4.13 and FourPhonon 1.3, with our own scripts for the force constants", "known_error": "In our tests near 300 K, some in PBEsol, crystals that were too anharmonic for this method or had imaginary modes came out at 0.3 to 4 times the measured value."}, "notes": ["The crystal is taken as perfectly ordered, and any mixing of its elements on one kind of site, as in a solid solution, would usually lower the conductivity, and greatly if their masses differ widely.", "The forces are those of the antiferromagnetic state that was calculated, at 0 K. Heat that the spins carry is left out, and so is their scattering of phonons. That scattering would lower the lattice's part, above all where the spins are disordered. In our test at 300 K, MnF₂, MnO and MnTe, and NiO and Fe₂O₃ with a U, came out at 0.7 to 1.4 times their measured conductivities, but Cr₂O₃ at 3.4 times.", "An element's sites are numbered in the order in which the structure lists them.", "Wavevectors q are in the reciprocal axes of the conventional cell.", "The remaining notes are on the crystal's structure and ground state.", "r²SCAN can choose the wrong magnetic order, or give one to a crystal that really has none."], "caution": "Some of these results are doubtful; see the notes after them.", "structure": {"cell": {"a": 5.37, "b": 6.215, "c": 7.922, "beta": 107.97}, "sites": [["Sr", "2e", 0, 0.4514, 0.25], ["Cu", "2a", 0, 0, 0], ["O", "2f", 0.5, 0.6148, 0.25], ["O", "4g", 0.154, 0.2791, 0.0031], ["O", "4g", 0.2818, 0.1539, 0.4445], ["H", "4g", 0.3418, 0.2678, 0.0313], ["H", "4g", 0.3703, 0.0477, 0.3952], ["H", "4g", 0.4329, 0.2905, 0.646]], "relaxed_in": "r²SCAN", "starting_structure": "a calculated one from the Materials Project"}, "values": {"conductivity_W_per_m_K": null}, "ground_state": {"method": "r²SCAN", "program": "dft", "energy_above_hull_meV_per_atom": 8, "magnetic_order": "antiferromagnetic"}, "notes_on_the_results": {"notes": ["The conductivity isn't settled, since in displacements as large as thermal motion's at 600 K the cubic forces are 30.9% of the harmonic ones, and we trust force constants of the lattice at rest only up to 30%. The fitted force constants give no imaginary phonon.", "Its phonons' widths are on average 97.8% of their frequencies, counting none as over 100%, where we trust this perturbation theory only up to 8%. Without four-phonon scattering, whose calculated rates are unsure once they are so high, the mean width would be 12.5%. The solution itself came to 1.84 W/(m K), as a mean over directions. That and the figures below may be far off, and count as no values. In our tests, crystals that were too anharmonic mostly came out at 0.4 to 0.9 times their measured conductivities, but CuI at 4 times. The force constants were fitted to the forces in 36 randomly displaced supercells, with Born charges found by perturbation theory with PBEsol+U, on the crystal as relaxed in that, with a U of 7 eV on Cu.", "By direction, the solution came to 2.19 W/(m K) along a, 1.63 along b and 1.74 along c.", "The heat capacity is 3.19 MJ/(m³ K). In displacements as large as classical thermal motion's, the cubic forces are 31% of the harmonic ones. The strongest bonds set that figure, which says little of a loosely held atom. Over all the modes, most of which carry little heat, the phonons' widths are on average 97.8% of their frequencies, and would be 12.5% without four-phonon scattering. Four-phonon collisions make 85% of the scattering of those that carry the heat.", "Half of the heat is carried by phonons below 37 cm⁻¹, and nine tenths below 93, in a spectrum that reaches 3783 and whose widest gap runs from 1651 to 3301. Half is carried by free paths of over 0.83 nm, in modes that hold 0.11% of the heat capacity. Half is carried by phonons that are faster than 2.4 km/s, and half by those that live longer than 0.31 ps. These medians follow whichever modes still carry the heat, so more scattering can raise them.", "By frequency, in steps of 25 cm⁻¹ from zero, the shares of the heat are 37, 40, 11, 2, 3, 1, 0, 0, 0 and 1%, with 5% above 250. By branch, counted from the lowest at each wavevector, the first 6 carry 11, 55, 20, 2, 1 and 0%, and the other 72 together 10%.", "These are the 8 modes with the largest shares of the heat on this mesh of 245 wavevectors, each with its number of equivalent wavevectors, its frequency, speed and lifetime, and their joint share: branch 2 at q = (1/7, 0, 0), ×2, 25 cm⁻¹, 2.6 km/s, 1.5 ps, 11.9%; branch 2 at q = (0, 0, 1/5), ×2, 22 cm⁻¹, 2.4 km/s, 1.9 ps, 11.7%; branch 2 at q = (0, 1/7, 0), ×2, 21 cm⁻¹, 2.6 km/s, 1.4 ps, 9.3%; branch 3 at q = (1/7, 0, 0), ×2, 39 cm⁻¹, 4.0 km/s, 0.34 ps, 6.2%; branch 2 at q = (0, 1/7, 1/5), ×4, 30 cm⁻¹, 2.3 km/s, 0.46 ps, 4.5%; branch 3 at q = (0, 1/7, 0), ×2, 41 cm⁻¹, 5.1 km/s, 0.18 ps, 4.5%; branch 3 at q = (0, 0, 1/5), ×2, 40 cm⁻¹, 4.3 km/s, 0.15 ps, 3.1%; branch 2 at q = (0, 2/7, 0), ×2, 39 cm⁻¹, 2.1 km/s, 0.74 ps, 2.4%. The modes nearest Γ also stand for the longer waves that the mesh misses, so their shares, and those of the lowest frequencies, depend on the mesh. The four-phonon rates are sampled at random, so the lifetime and share of a mode that is scattered mostly that way can be far off.", "It would be 34% higher without four-phonon scattering, the same with one isotope of each element, and the same by relaxation times. Tunnelling between modes gives 99% of it, or 1.8 W/(m K), which is left out of the shares of the heat above. In grains of 100 nm, whose walls scatter every phonon, it is 1.84 W/(m K), or 100% as much. That includes 1.8 W/(m K) of tunnelling, which was calculated again with the walls' scattering added to the modes' widths. Of the heat in those grains, tunnelling aside, half is carried below 38 cm⁻¹ and nine tenths below 96, and the lowest three branches carry 86%. With tunnelling, the conductivity within such a grain is 2.19 W/(m K) along a, 1.63 along b and 1.74 along c. Tunnelling isn't calculated again for the mean values without four-phonon scattering and with one isotope of each element, but is held at 1.8 W/(m K).", "By the fitted force constants, the lowest optical mode at Γ is 77 cm⁻¹, moving the atoms mostly along a, with 52% of its kinetic energy on Cu and 43% on O (25% on O3 and 16% on O2); and the lowest mode of the waves that double the cell, at q = (0, 1/2, 0), is 42 cm⁻¹, moving the atoms mostly along c, with 53% of its kinetic energy on Sr and 44% on O (19% on O2 and 16% on O3). A mode can be low because its atoms are heavy, so these shares needn't show which atom is held most loosely.", "At 600 K its phonons are strongly damped. Heat then also shifts their frequencies, which is left out, and can change the value by a third or more. The widths and the four-phonon share may be too high, and the conductivity too low, since the crystal has stiff bonds, with phonons up to 3783 cm⁻¹, and where such bonds swing, as in a molecular ion, this method can overstate four-phonon scattering. Hydrogen's zero-point motion is large, and its effect on the force constants is left out. In our test, r²SCAN gave LiH 1.5 times its measured conductivity, and NaH 3 times a pressed pellet's.", "A separate calculation of its harmonic spectrum, by frozen waves, found no imaginary mode at its own wavevectors.", "The remaining notes are on the crystal's structure and ground state.", "Without a U, the gap in r²SCAN of a compound with moments on an open d shell can be several times too narrow."]}, "run_times": {"this_property": ["Drawing of randomly displaced supercells: 7 s on 4 vCPUs (AMD EPYC).", "r²SCAN single point, 40 runs (spin-polarised): from 32 s (156 atoms, 6 k-points) to 2.6 min (260 atoms, 9 k-points) on 16 vCPUs (AMD EPYC), summing to 46 min.", "PBEsol+U single point, 3 runs (52 atoms, spin-polarised): from 9 s (24 k-points) to 23 s (72 k-points) on 16 vCPUs (AMD EPYC), summing to 42 s.", "PBEsol+U search for the lowest filling of the orbitals (52 atoms, 9 k-points, spin-polarised, light settings): 21 s on 4 vCPUs (AMD EPYC).", "PBEsol+U relaxation (52 atoms, 24 k-points, spin-polarised, 7 steps): 22 s on 16 vCPUs (AMD EPYC).", "PBEsol+U single point with band energies, 2 runs (52 atoms, 72 k-points, spin-polarised): 22 s (bands at 5 k-points) and 33 s (bands at 65 k-points) on 16 vCPUs (AMD EPYC).", "PBEsol+U DFPT permittivity and Born charges with their ground state (52 atoms, 36 k-points, further k-points of its own for the field's response, spin-polarised): 49 s on 16 vCPUs (AMD EPYC).", "phono3py and FourPhonon, phonon Boltzmann transport with three-phonon scattering and randomly sampled four-phonon processes, after a fit of force constants to given forces (26 atoms, 245 three-phonon q-points): 13 min on 16 vCPUs (Intel Xeon).", "Together these used 16 vCPU-hours."]}}